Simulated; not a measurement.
{"material": "amorphous SiO₂/largely crystalline HfO₂ with an oxide layer of 75% Sn and 25% Lu", "family": "dipole layers between amorphous silica and largely crystalline hafnia", "design": {"dopant": "Lu", "codopant": "Sn", "share": 75}, "added_cations_1e14_per_cm2": {"Lu": 1.81, "Sn": 5.44}, "method": "Learned potentials made this structure. NEP89 quenched the two films, and PET-MAD relaxed them, and then, with every mass set to 25 u, melted the middle of the stack at 5000 K, held it at 3200 K for 4.5 ps, cooled it to 1400 K in 9 ps and then to 100 K, and relaxed it. r²SCAN at 500 eV (PAW, Γ point, dipole correction) then relaxed it for up to 12 steps, towards 0.12 eV/Å. Atoms tagged 0 stayed where the potentials put them, and those tagged 2 moved as one body. The undoped stacks' and crystalline oxides' values were calculated beforehand in the DFT code, with the same PAW files. A threshold shift is the vacuum step of a blank, which is the same stack with a layer of HfO₂, less this stack's.", "check_against_measurements": "This method missed its check: for six elements, differences between mean shifts were 0.32 V off, where 0.25 was allowed and predicting no change gives 0.44. That supports a large change's direction, and not its size. The other quantities are unchecked. No measured shift was compared for Lu. No measured shift was compared for Sn.", "limits": "There is no silicon channel, gate metal or fixed charge, and the layer was put at the interface by hand. The potentials have no explicit long-range electrostatics. PET-MAD's energies favour large dipoles more than r²SCAN's do, so it probably exaggerates differences between layers. The slab's free faces can set its gap. The melt's height is fixed by an assumed volume for each oxide, which the added thickness mostly repeats.", "note": "This is one small glass. Its step scatters from glass to glass by 0.6 to 1.2 V, depending on the layer, so only the mean of many is a prediction. A state's shares are as the DFT code divides it among the atoms, and another division would give other shares.", "zero_of_the_shifts": "The blank only adds HfO₂ to HfO₂, which should shift nothing, yet its vacuum step lies 0.26 ± 0.05 V from that of the stack with no layer, for an unknown cause. So the zero of these shifts is unsure by about that much, and those from the blank were mostly more negative than the measured ones. This layer's mean shift is negative from the blank and positive from the stack with no layer, so the calculation doesn't show which way it moves a threshold.", "threshold_shift_of_all_cells_V": {"mean": -0.09, "standard_error": 0.071, "cells": 122, "mean_from_the_stack_with_no_layer": 0.162}, "r2SCAN": {"vacuum_step_hafnia_less_silica_eV": -1.549, "slab_gap_eV": 3.003, "highest_filled_state_shares": {"Si": 0.0, "O": 0.95, "Hf": 0.05, "Sn": 0.0, "Lu": 0.0}, "lowest_empty_state_shares": {"Si": 0.02, "O": 0.59, "Hf": 0.07, "Sn": 0.32, "Lu": 0.01}, "threshold_shift_V": 0.023, "largest_force_left_eV_per_angstrom": 0.108, "dopants": {"Lu": {"effective_coordination_number": 4.23, "oxygen_bond_angstrom": 2.122, "share_of_its_oxygens_on_Si": 0.67, "share_of_its_oxygens_on_Hf": 0.22}, "Sn": {"effective_coordination_number": 4.93, "oxygen_bond_angstrom": 2.023, "share_of_its_oxygens_on_Si": 0.38, "share_of_its_oxygens_on_Hf": 0.62}}, "Si_O_Si_bridges": 41, "oxygens_on_one_Si": 14, "O_O_bonds": 0}, "structure_from_the_learned_potentials": {"cell_angstrom": [10.5, 10.5, 30.0], "elements": "Si Si O O Si O Si O Si Si O O O O O O Si O O Si O O Si O O O O O Si O O O O Si O O Si Si O O Si O Si Si O O Si Si O O O O O O Si O O O O O O O Si O O Si O Si Si O O Si O O O Hf Hf O Hf Hf O Hf Hf O O O O O O Hf O O O O O O O O O Hf Hf O O O Hf Hf O O O Hf O O O O Hf O Hf O O Hf Hf O Hf Hf Hf Hf O O O O O Hf O Hf O O O O O Hf O O O Hf O Sn O Sn Lu O O Sn Lu O Sn O O O O Sn O O O O O O Sn", "tags": "10101111000111100010000110110000000110011110001110101001110001100001000111221222111212212211122122212112111212222121112212112121112222112121112211111111111111111111111", "positions_angstrom": [[1.425, 3.488, 12.418], [3.743, 7.962, 6.534], [10.462, 3.705, 15.74], [6.683, 7.696, 8.429], [4.461, 5.52, 14.826], [1.22, 7.822, 9.844], [5.708, 9.348, 12.287], [2.713, 5.613, 9.605], [7.82, 4.75, 7.587], [2.595, 2.684, 7.863], [5.491, 1.182, 6.7], [1.083, 9.166, 12.463], [4.894, 6.46, 16.063], [4.233, 8.735, 12.219], [6.075, 9.924, 10.797], [7.615, 5.301, 9.105], [2.109, 6.927, 8.843], [10.08, 1.79, 8.7], [6.072, 6.561, 10.875], [6.416, 6.373, 9.313], [4.412, 10.348, 8.662], [3.906, 3.559, 8.182], [4.159, 0.345, 7.126], [8.241, 9.573, 15.492], [6.681, 8.099, 12.791], [9.396, 4.462, 7.424], [5.455, 9.233, 16.063], [4.35, 1.393, 10.923], [6.806, 7.455, 6.817], [1.114, 6.364, 7.711], [6.284, 1.548, 9.197], [2.072, 2.208, 9.3], [2.573, 7.153, 5.682], [4.028, 4.717, 9.303], [5.128, 5.672, 8.65], [0.541, 3.338, 11.015], [10.071, 7.925, 9.955], [6.64, 1.864, 7.631], [7.368, 5.939, 6.562], [0.831, 2.459, 13.553], [10.388, 10.039, 11.894], [1.048, 5.013, 12.933], [9.465, 10.328, 14.802], [9.496, 8.738, 6.889], [3.752, 9.564, 6.234], [1.523, 3.654, 7.19], [10.032, 2.736, 14.47], [0.605, 2.013, 9.98], [4.62, 4.064, 10.635], [0.493, 5.216, 5.494], [2.973, 4.907, 14.885], [6.892, 3.44, 7.354], [6.201, 2.341, 20.877], [9.544, 8.254, 8.45], [1.056, 6.641, 6.119], [9.562, 9.222, 10.787], [9.41, 10.393, 13.168], [0.463, 0.831, 11.061], [3.296, 7.754, 8.098], [2.926, 1.389, 6.973], [8.011, 1.134, 7.234], [8.956, 3.482, 13.476], [4.443, 2.838, 11.663], [10.473, 7.84, 5.937], [5.292, 7.533, 6.201], [9.605, 1.288, 7.206], [10.063, 10.273, 6.824], [5.265, 0.506, 9.905], [0.107, 3.94, 6.486], [7.954, 8.522, 6.347], [10.096, 2.412, 6.097], [6.177, 6.585, 12.486], [2.06, 3.864, 18.524], [0.584, 9.357, 20.86], [1.9, 4.058, 22.689], [8.619, 0.557, 24.071], [9.74, 7.991, 20.407], [4.618, 7.563, 22.496], [3.372, 0.559, 24.08], [6.033, 2.308, 22.97], [8.659, 1.835, 20.112], [1.469, 5.919, 18.764], [9.221, 5.631, 16.559], [9.87, 4.061, 22.485], [3.284, 6.766, 18.668], [9.869, 0.56, 22.489], [4.668, 2.312, 24.447], [5.851, 9.41, 20.819], [4.618, 0.563, 22.493], [0.786, 5.809, 22.971], [7.21, 0.069, 18.024], [0.501, 2.424, 20.886], [0.539, 5.614, 20.68], [9.867, 7.56, 22.486], [1.899, 7.561, 22.691], [0.445, 9.762, 15.29], [9.917, 2.312, 24.445], [7.477, 9.31, 24.494], [7.476, 5.805, 24.5], [6.378, 4.125, 20.009], [6.033, 9.309, 22.973], [2.413, 1.217, 19.682], [4.809, 1.827, 16.812], [2.226, 2.309, 24.506], [9.687, 4.0, 20.386], [3.716, 0.128, 20.646], [5.592, 5.877, 20.763], [2.227, 9.31, 24.505], [7.389, 3.478, 18.395], [3.371, 7.559, 24.082], [7.148, 0.559, 22.679], [4.618, 4.066, 22.495], [1.898, 0.559, 22.692], [3.238, 8.792, 20.461], [0.786, 2.309, 22.974], [4.9, 3.849, 18.513], [5.312, 0.544, 15.223], [0.098, 1.04, 18.113], [9.918, 9.305, 24.445], [8.622, 7.556, 24.072], [10.31, 0.702, 20.127], [7.475, 2.307, 24.494], [6.999, 0.543, 19.905], [4.797, 7.632, 20.172], [0.785, 9.308, 22.974], [6.23, 3.332, 16.853], [7.149, 4.059, 22.68], [5.615, 8.035, 18.348], [7.764, 4.481, 15.832], [4.922, 0.911, 19.296], [7.145, 7.557, 22.687], [3.371, 4.059, 24.081], [9.917, 5.806, 24.442], [8.621, 4.056, 24.07], [2.205, 1.95, 16.777], [9.972, 4.416, 18.338], [4.668, 5.81, 24.457], [2.803, 9.381, 17.607], [2.225, 5.81, 24.501], [3.594, 2.304, 18.385], [8.204, 7.161, 17.188], [8.116, 5.115, 20.427], [4.67, 9.312, 24.451], [6.031, 5.807, 22.978], [0.869, 5.959, 16.81], [6.973, 3.651, 13.956], [2.564, 7.67, 15.101], [3.993, 7.913, 17.009], [2.758, 9.105, 13.537], [5.782, 0.017, 13.401], [9.525, 1.419, 15.232], [7.183, 8.844, 17.084], [9.464, 5.606, 12.524], [5.355, 4.195, 15.092], [1.843, 0.046, 16.401], [4.864, 6.133, 13.354], [7.317, 5.478, 12.947], [2.978, 3.109, 12.331], [6.767, 2.05, 15.244], [0.572, 2.898, 17.515], [0.145, 7.442, 18.83], [9.894, 6.256, 14.64], [8.654, 9.626, 20.097], [3.297, 0.148, 14.934], [9.55, 6.644, 10.778], [5.695, 2.878, 12.661], [1.394, 6.044, 14.869]]}, "structure_after_r2SCAN": {"cell_angstrom": [10.5, 10.5, 30.0], "elements": "Si Si O O Si O Si O Si Si O O O O O O Si O O Si O O Si O O O O O Si O O O O Si O O Si Si O O Si O Si Si O O Si Si O O O O O O Si O O O O O O O Si O O Si O Si Si O O Si O O O Hf Hf O Hf Hf O Hf Hf O O O O O O Hf O O O O O O O O O Hf Hf O O O Hf Hf O O O Hf O O O O Hf O Hf O O Hf Hf O Hf Hf Hf Hf O O O O O Hf O Hf O O O O O Hf O O O Hf O Sn O Sn Lu O O Sn Lu O Sn O O O O Sn O O O O O O Sn", "tags": "10101111000111100010000110110000000110011110001110101001110001100001000111221222111212212211122122212112111212222121112212112121112222112121112211111111111111111111111", "positions_angstrom": [[1.407, 3.52, 12.356], [3.743, 7.962, 6.534], [10.41, 3.862, 15.569], [6.683, 7.696, 8.429], [4.427, 5.606, 14.758], [1.233, 7.851, 9.834], [5.676, 9.322, 12.172], [2.713, 5.613, 9.613], [7.82, 4.75, 7.587], [2.595, 2.684, 7.863], [5.491, 1.182, 6.7], [1.004, 9.155, 12.487], [4.863, 6.602, 15.944], [4.231, 8.652, 11.988], [6.129, 9.924, 10.728], [7.615, 5.301, 9.105], [2.109, 6.927, 8.843], [10.08, 1.79, 8.7], [6.068, 6.594, 10.854], [6.416, 6.373, 9.313], [4.412, 10.348, 8.662], [3.906, 3.559, 8.182], [4.159, 0.345, 7.126], [8.098, 9.725, 15.322], [6.66, 8.135, 12.775], [9.396, 4.462, 7.424], [5.356, 9.372, 15.895], [4.339, 1.372, 10.907], [6.806, 7.455, 6.817], [1.114, 6.364, 7.711], [6.284, 1.548, 9.197], [2.072, 2.208, 9.3], [2.573, 7.153, 5.682], [4.028, 4.717, 9.303], [5.128, 5.672, 8.65], [0.51, 3.356, 10.966], [10.087, 7.964, 9.939], [6.64, 1.864, 7.631], [7.368, 5.939, 6.562], [0.792, 2.503, 13.483], [10.367, 10.076, 11.868], [1.042, 5.05, 12.852], [9.382, 10.45, 14.72], [9.496, 8.738, 6.889], [3.752, 9.564, 6.234], [1.523, 3.654, 7.19], [9.984, 2.824, 14.365], [0.606, 2.017, 9.965], [4.637, 4.058, 10.626], [0.493, 5.216, 5.494], [2.931, 5.024, 14.831], [6.892, 3.44, 7.354], [6.138, 2.527, 20.681], [9.544, 8.254, 8.45], [1.056, 6.641, 6.119], [9.555, 9.26, 10.754], [9.369, 10.526, 13.086], [0.528, 0.828, 11.043], [3.296, 7.754, 8.098], [2.926, 1.389, 6.973], [8.011, 1.134, 7.234], [8.896, 3.501, 13.345], [4.418, 2.826, 11.634], [10.473, 7.84, 5.937], [5.292, 7.533, 6.201], [9.605, 1.288, 7.206], [10.063, 10.273, 6.824], [5.271, 0.504, 9.887], [0.107, 3.94, 6.486], [7.954, 8.522, 6.347], [10.096, 2.412, 6.097], [6.15, 6.63, 12.453], [1.998, 4.047, 18.308], [0.516, 9.534, 20.635], [1.845, 4.249, 22.465], [8.565, 0.748, 23.847], [9.664, 8.179, 20.185], [4.563, 7.754, 22.271], [3.318, 0.75, 23.856], [5.979, 2.5, 22.746], [8.614, 2.01, 19.976], [1.401, 6.096, 18.582], [9.174, 5.804, 16.381], [9.816, 4.252, 22.261], [3.214, 6.948, 18.496], [9.815, 0.751, 22.264], [4.614, 2.503, 24.223], [5.8, 9.601, 20.6], [4.564, 0.754, 22.269], [0.732, 6.0, 22.746], [7.09, 0.278, 17.805], [0.469, 2.622, 20.664], [0.485, 5.777, 20.471], [9.813, 7.751, 22.262], [1.844, 7.752, 22.466], [0.304, 9.828, 15.271], [9.862, 2.503, 24.221], [7.422, 9.501, 24.27], [7.422, 5.996, 24.276], [6.297, 4.313, 19.837], [5.979, 9.5, 22.748], [2.306, 1.365, 19.435], [4.704, 1.96, 16.625], [2.172, 2.5, 24.282], [9.596, 4.159, 20.18], [3.621, 0.328, 20.439], [5.535, 6.082, 20.562], [2.173, 9.501, 24.281], [7.354, 3.532, 18.304], [3.317, 7.75, 23.858], [7.094, 0.75, 22.455], [4.564, 4.258, 22.271], [1.844, 0.75, 22.468], [3.171, 8.991, 20.274], [0.731, 2.5, 22.75], [4.866, 4.007, 18.312], [5.225, 0.68, 15.062], [-0.025, 1.248, 17.934], [9.863, 9.496, 24.221], [8.568, 7.747, 23.848], [10.274, 0.891, 19.932], [7.421, 2.498, 24.27], [6.945, 0.749, 19.697], [4.73, 7.835, 19.988], [0.73, 9.499, 22.75], [6.227, 3.376, 16.747], [7.094, 4.25, 22.456], [5.559, 8.21, 18.17], [7.744, 4.562, 15.73], [4.838, 1.128, 19.122], [7.091, 7.748, 22.463], [3.317, 4.25, 23.857], [9.863, 5.998, 24.218], [8.567, 4.248, 23.846], [2.104, 2.1, 16.582], [9.901, 4.609, 18.139], [4.614, 6.001, 24.233], [2.753, 9.549, 17.401], [2.171, 6.001, 24.277], [3.511, 2.488, 18.174], [8.117, 7.319, 16.992], [8.046, 5.304, 20.208], [4.616, 9.503, 24.227], [5.977, 5.998, 22.754], [0.82, 6.126, 16.625], [6.936, 3.722, 13.881], [2.551, 7.81, 14.933], [3.926, 8.064, 16.831], [2.821, 9.216, 13.343], [5.586, 0.01, 13.263], [9.484, 1.534, 15.167], [7.096, 9.008, 16.929], [9.443, 5.602, 12.424], [5.335, 4.296, 15.032], [1.771, 0.197, 16.199], [4.822, 6.167, 13.269], [7.287, 5.518, 12.896], [2.945, 3.099, 12.273], [6.746, 2.106, 15.122], [0.5, 3.072, 17.341], [0.062, 7.601, 18.614], [9.868, 6.388, 14.461], [8.578, 9.799, 19.839], [3.2, 0.313, 14.744], [9.542, 6.677, 10.718], [5.632, 2.854, 12.677], [1.375, 6.182, 14.714]]}, "run_times": ["melt and quench of 2 cells with the learned potential PET-MAD, 64 runs (167 atoms): 2,305 to 6,877 s each on 4 vCPUs (AMD EPYC, Intel Xeon).", "r²SCAN relaxation, 128 runs (167 atoms): 154 to 1,148 s each on 16 vCPUs (AMD EPYC, Intel Xeon).", "HSE06 single point, 4 runs (167 atoms): 559 to 958 s each on 16 vCPUs (AMD EPYC, Intel Xeon)."]}